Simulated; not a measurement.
{"formula": "Li7PuO6", "space_group": "R3", "property": "effective masses", "method": {"name": "r²SCAN without spin–orbit coupling or phonons, as the bare bands' conductivity masses, averaged over each edge's carriers at 300 K", "program": "The DFT code and BoltzTraP2 26.3.1"}, "notes": ["A carrier's mass is the harmonic mean over directions.", "The distance to the next band is the least at one k-point, among the states within 0.1 eV of the edge.", "The masses are averaged over magnetic domains.", "A density-of-states mass is that of one band with both spins which would hold as many carriers.", "The moments are held in their order, which a real crystal may have lost at 300 K. Another order, even of nearly the same energy, can halve or double a heavy mass.", "Values are capped at 50 mₑ. A heavier mass is only rough, and the interpolation's noise can make it far too light.", "In reality an actinide's 5f bands are much changed by spin–orbit coupling and by correlation, which are left out, so the figures for any edge that is made of them are only a rough guide.", "Coordinates of k are in the reciprocal axes of the conventional cell.", "The remaining notes are on the crystal's structure and ground state.", "A partly filled 5f shell has several states in r²SCAN, and a calculation can end in one that is up to 0.1 eV per atom above the lowest, with another gap and another ranking of the magnetic orders.", "r²SCAN puts the filled 5f levels of plutonium too high and the empty ones too low, so the real gap may be much wider than r²SCAN's, as it was by 1.5 to 2 eV in our tests of three dioxides.", "r²SCAN can choose the wrong magnetic order, or give one to a crystal that really has none."], "caution": "Some of these results are doubtful; see the notes after them.", "values": {"electron_mass_mₑ": "over 50", "electron_masses_by_direction_mₑ": {"in the ab plane": "over 50", "along c": "over 50"}, "electron_density_of_states_mass_mₑ": 22, "effective_density_of_conduction_states_at_300_K_per_cm3": 2.6e+21, "conduction_bottom_at": "zone-boundary point k = (0.5, 0, 0.5)", "distance_to_the_next_conduction_band_of_its_spin_eV": 0.41, "distance_to_the_conduction_bottom_of_the_other_spin_eV": 0.41, "hole_mass_mₑ": 13, "hole_masses_by_direction_mₑ": {"in the ab plane": 23, "along c": 7.0}, "hole_density_of_states_mass_mₑ": 11, "effective_density_of_valence_states_at_300_K_per_cm3": 8.7e+20, "valence_top_at": "near k = (0.2, −0.11, 0.33)", "distance_to_the_next_valence_band_of_its_spin_eV": 0.03, "distance_to_the_valence_top_of_the_other_spin_eV": 1.08}, "structure": {"cell": {"a": 5.618, "c": 15.387}, "sites": [["Li", "3a", 0, 0, 0], ["Li", "9b", 0.0039, 0.6171, 0.4715], ["Li", "9b", 0.0128, 0.2869, 0.5665], ["Pu", "3a", 0, 0, 0.3538], ["O", "9b", 0.0427, 0.3649, 0.1062], ["O", "9b", 0.0452, 0.7033, 0.9347]], "relaxed_in": "r²SCAN", "starting_structure": "a calculated one from the Open Quantum Materials Database"}, "ground_state": {"method": "r²SCAN", "program": "dft", "energy_above_hull_meV_per_atom": 28, "magnetic_order": "ferromagnetic", "kind_of_order_is_decided_in_this_method": false}, "notes_on_the_results": {"notes": ["Electrons, whose edge lies at the zone-boundary point k = (0.5, 0, 0.5): 82 mₑ in the ab plane and 350 along c, with a harmonic mean of 110. Their density-of-states mass, that of one band with both spins which would hold as many carriers as all their valleys do, is 21.8 mₑ. At the edge's own wavevector, the next band of its spin lies 0.73 eV higher. Among the states within 0.1 eV of the edge, that vertical distance falls to about 0.41 eV. The other spin's edge lies about 0.41 eV higher.", "The gap of these bands, 1.30 eV, is well under HSE06's, 3.06, so their edges may be other states than the real ones, or have other shapes.", "The remaining notes are on the crystal's structure and ground state.", "The ground state's moments on plutonium are the spins alone, without the orbital moments that spin–orbit coupling brings. The real moments on plutonium, and their order, may be quite different, or they may vanish.", "The magnetic order is undecided, since the lowest states are too close to rank with confidence."], "on_the_method": {"known_error": "We have no test on magnets or on bands as narrow as its electrons' and holes', whose masses depend strongly on the functional, and whose real carriers often hop as small polarons."}}, "run_times": {"this_property": ["r²SCAN single point with band energies, 5 runs (14 atoms, 294 k-points, spin-polarised): from 1.8 min (bands at 303 k-points) to 3.1 min (bands at 320 k-points) on 16 vCPUs, summing to 12 min.", "BoltzTraP2, band interpolation and Boltzmann transport (14 atoms, 6 bands, 489 irreducible k-points): 7 s on 4 vCPUs (Intel Xeon).", "Together these used 3.2 vCPU-hours."]}}